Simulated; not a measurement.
{"formula": "Sr2Co2O5", "space_group": "Cm", "property": "orbital make-up of the electronic states", "method": {"name": "r²SCAN+U (U = 2.3 eV on Co), with Löwdin's projections of the states", "program": "our DFT code", "known_error": "In our tests on eleven compounds of Cr to Ni, VASP's U, which acts on other orbitals than our DFT code's, gave the d states 1 to 9 points more of the valence edge, in one made the lowest empty state another band's, and moved the d states' centre up by up to 0.4 eV and the anion's p down by up to 0.6 in the five where those were compared, while another choice of orbitals often changes a share by 10 to 60% of itself."}, "notes": ["Our DFT code projects the states on free atoms' orbitals, made orthogonal by Löwdin's method, and our own script averages over energy, so counts and shares are approximate.", "A shell's centre is the mean energy of the middle 80% of its filled states, over all its element's atoms, and its marks are the means around their 10% and 90% points. Its count includes its share of the bonds, so a formally empty shell has one too.", "What a shell has below the lowest energy that is counted, as in the 2s bands of N, O and F, is left out, so its count can be short.", "Energies are from the valence-band top, and states are counted down to −12 eV. A shell may have gaps between its marks, so its centre is a mean and needn't be a level. Weight in a distant band can pull a mark far out, and the centre too.", "The U lowers the filled states of the shell that it acts on and raises the empty ones, so these figures depend on its size.", "The shares of the highest filled and the lowest empty state are means over any states that are degenerate with them. Those within 0.3 eV can differ, since a flatter band nearby can outweigh that state.", "The rest of the states lies in shells that aren't named, such as most elements' outer s, or in no orbital, as between the atoms. Most metals' empty p shells aren't projected on, so their neighbours' counts and shares take in part of that weight.", "The empty d shell of Sr is projected on for the shares, and not for the counts.", "The d shell of Sr is wide enough to take in part of the neighbours' states, so its weight in the filled states can be too high.", "The remaining notes are on the crystal's structure and ground state.", "In our tests on oxides, the gap in r²SCAN with a U missed measured ones by 0.5 eV on average, and was about as often too wide as too narrow.", "r²SCAN+U can choose the wrong magnetic order, or give one to a crystal that really has none."], "caution": "The crystal's structure or ground state is in some doubt; see the notes after the results.", "structure": {"cell": {"a": 8.006, "b": 7.677, "c": 5.596, "beta": 133.46}, "sites": [["Sr", "4b", 0, 0.2483, 0], ["Co", "2a", 0.0394, 0, 0.5343], ["Co", "2a", 0.4659, 0, 0.4494], ["O", "2a", 0.2402, 0, 0.9932], ["O", "2a", 0.3071, 0, 0.5817], ["O", "2a", 0.7589, 0, 0.6625], ["O", "4b", 0.4299, 0.2834, 0.3896]], "relaxed_in": "r²SCAN+U (U = 2.3 eV on Co)", "starting_structure": "a calculated one from the Materials Project"}, "values": {"filled_shells": {"Co 3d": {"electrons_per_atom": 6.9, "centre_eV": -4.28, "lower_mark_eV": -6.3, "upper_mark_eV": -0.9}, "O 2p": {"electrons_per_atom": 5.2, "centre_eV": -2.36, "lower_mark_eV": -5.1, "upper_mark_eV": -0.7}}, "shares_within_0.3_eV_of_the_valence_band_top_percent": {"O 2p": 64, "Co 3d": 31, "Sr 4d": 2, "the rest": 3}, "shares_within_0.3_eV_of_the_conduction_band_bottom_percent": {"Co 3d": 75, "O 2p": 19, "Sr 4d": 3, "the rest": 3}, "shares_of_the_highest_filled_state_percent": {"O 2p": 62, "Co 3d": 33, "Sr 4d": 1, "the rest": 3}, "shares_of_the_lowest_empty_state_percent": {"Co 3d": 81, "O 2p": 14, "Sr 4d": 3, "the rest": 2}}, "ground_state": {"method": "r²SCAN+U", "program": "our DFT code", "energy_above_hull_meV_per_atom": 57, "magnetic_order": "ferrimagnetic"}, "notes_on_the_results": {"notes": ["The remaining notes are on the crystal's structure and ground state.", "The crystal's relaxation began in space group P1 with 9 atoms in the primitive cell, and ended within 0.03 Å of the higher symmetry of space group Cm.", "Another structure of this formula, one from the Materials Project in space group Pnma, lies 55 meV per atom below the crystal.", "Its opposed Co moments are equal, as in an antiferromagnet, and it counts as ferrimagnetic only because no symmetry relates their sites.", "The electrons with a U may settle in several states, and this is the lowest that a search found in this cell."]}, "run_times": {"this_property": ["Our DFT code, r²SCAN+U single point with density of states, 2 runs (9 atoms, 6×6×6 k-mesh, 2,016-point k-mesh for the density of states, spin-polarised): 2.1 to 2.8 min each on 16 vCPUs (AMD EPYC).", "Of these, the runs added for the analysis of the shells (methods run: r²SCAN+U) used 34 vCPU-minutes.", "Of these, the runs added for the analysis of the band edges (methods run: r²SCAN+U) used 45 vCPU-minutes.", "A calculation may also rest on runs that weren't added for it."]}}